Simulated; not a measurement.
{"material": "amorphous P₀.₆Hf₀.₄O₁.₆₇N₀.₄₂ on GaN", "family": "amorphous insulators on GaN and silicon carbide", "design": {"channel": "GaN", "host": "P", "guest": "Hf", "share": 0.4, "nitrogen": 0.2}, "what": "band alignment of amorphous P₀.₆Hf₀.₄O₁.₆₇N₀.₄₂ on GaN(0001)", "method": "The line-up is the mean of 10 stacks in r²SCAN, and the insulator's edges are the median of 5 vibrating cells in dielectric-dependent PBE0. All were quenched with the learned potential PET-MAD. The channel's edges are HSE06's, with spin–orbit coupling. The code is our DFT code, but for the channel's lattice and spin–orbit shift and the permittivity, which are VASP's. The interfaces are abrupt, with no interlayer. A stack has a gap if r²SCAN gives it over 0.3 eV at its one k-point. The others are averaged in, and the barriers are unsound if they are the majority. The optical permittivity is from r²SCAN in VASP.", "check_against_measurements": {"summary": "Barriers for holes were compared with 18 photoemission values from three groups, mostly of simple oxides on GaN. A change of insulator within one group's values was 0.63 eV off, against 1.03 eV for predicting no change, but among the metal oxides alone it was hardly better than predicting no change. Barriers for electrons failed the same check (1.6 eV off, no better than no change), and oxynitrides, the interface's own dipole and the other properties are unchecked.", "properties": {"barrier for holes": {"bar": "missed, with an error in a change of 0.63 eV, where 0.5 was allowed and predicting no change gives 1.03", "least_change_taken_as_resolved": "0.65 eV"}}, "failed": {"barrier for electrons": "an error in a change of 1.63 eV, against a bar of 0.50 and 1.60 for predicting no change"}}, "known_limit": "Against 12 measured cases on GaN and SiC, ten of this method's conduction edges were within about 0.8 eV, as often high as low. MgO's was about 3 eV too low, and that of an oxide of Al and Ti 1.5 eV too high. So a change in the barrier for electrons between insulators was no better than predicting none.", "caveats": ["By our own rule, a cell is partly crystallised if its cations' strongest Bragg peak is over half a perfect crystal's. Glassy ones have 0.15 to 0.4 of it, and some lie between.", "The hybrid's gaps of these glasses can miss those of real films by about 2 eV either way. Silica's is 9.9 eV against a measured 8.9 (Afanas'ev and Stesmans, 2000), and MgO's barriers on GaN are 2.3 eV for holes and 0.1 for electrons, against a measured 1.2 and 2.8 (Supardan and colleagues, 2019)."], "percent_of_stacks_with_a_gap": 70.0, "channel_gap_ev": 3.154, "values": {"electron_barrier_ev": 2.998, "hole_barrier_ev": 0.868, "insulator_gap_ev": 7.02, "density_g_cm3": 4.317, "optical_permittivity": 2.827}, "standard_errors_of_sampling": {"electron_barrier_ev": 0.261, "hole_barrier_ev": 0.211, "insulator_gap_ev": 0.314, "density_g_cm3": 0.119, "optical_permittivity": 0.049}, "partly_crystallised_but_counted_with_the_rest": {"stacks": "0 of 10", "cells_of_the_glass": "0 of 5"}, "definitions": "The barrier for holes is the channel's valence edge less the insulator's, and that for electrons is the insulator's conduction edge less the channel's. By our own rule, the glass's valence edge passes over one filled level for every 20 anions, which in oxides usually puts it 0.2 to 0.7 eV under the highest, and with nitrogen can put it further. Its conduction edge passes over up to as many empty levels that are spread over fewer than ten atoms.", "run_times": ["r²SCAN and HSE06 on the channel's crystal in our DFT code (4 atoms): 11 s on 16 vCPUs (Intel Xeon).", "melt, quench and vibrations of the glass with PET-MAD, 6 runs (108 atoms): 2,049 to 2,199 s each on 4 vCPUs (AMD EPYC).", "r²SCAN relaxation of the glass in our DFT code, 5 runs (108 atoms): 284 to 940 s each on 16 vCPUs (Intel Xeon).", "levels of the glass in our DFT code, once with HSE06 and twice with dielectric-dependent PBE0, 5 runs (108 atoms): 391 to 708 s each on 16 vCPUs (AMD EPYC, Intel Xeon).", "r²SCAN relaxation of the glass in our DFT code, with no result: 1,705 s on 16 vCPUs (Intel Xeon).", "melt and quench of the insulator on the channel with PET-MAD, 10 runs (290 atoms): 586 to 1,503 s each on 16 vCPUs (AMD EPYC, Intel Xeon).", "r²SCAN relaxation of the stack in our DFT code, 10 runs (380 atoms): 399 to 1,346 s each on 16 vCPUs (AMD EPYC, Intel Xeon)."]}